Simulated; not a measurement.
{"formula": "Pd2AuZn", "space_group": "P4/mmm", "property": "relaxed structure and formation energy", "method": {"name": "r²SCAN", "program": "dft", "known_error": "On alloys and other crystals with few anions or none in our tests, it missed measured formation enthalpies by 0.05 eV per atom and volumes by 1.5% on average. Its competing phases and elements may have used any of our builds. Put on one zero, their energies agreed within 0.13 meV per atom in nine of ten, but about one magnetic run in fifty ended in another state."}, "notes": ["A learned potential took the relaxation's first steps, and DFT finished it. No distortion of lower symmetry was looked for, except any that an order of spins or orbitals brings, so the crystal may be unstable against one.", "The values with spin–orbit coupling rest on a further run, with no atom moved. All the others leave it out.", "The hull is built from a list of measured and predicted phases of these elements, in the same method. Most of those were relaxed by a learned potential and then loosely by DFT, which in a few left the potential's cell as it was.", "In our tests the cohesive energies of 22 transition metals missed by 0.4 eV per atom on average, and a compound carries its elements' errors in proportion.", "The states at the Fermi level are averaged over about 0.1 eV.", "The formation energy is relative to fcc Pd (ferromagnetic in r²SCAN, unlike the real metal; the moments lower that metal by about 10 meV per Pd atom), fcc Au and hcp Zn."], "values": {"formation_energy_eV_per_atom": -0.402, "energy_above_hull_meV_per_atom": 0, "cohesive_energy_eV_per_atom": 3.68, "band_gap_eV": 0.0, "states_at_fermi_level_per_eV_per_atom": 0.24, "unenhanced_sommerfeld_coefficient_mJ_per_K2_per_mol_of_atoms": 0.57, "density_g_per_cm3": 13.1, "volume_Å3_per_atom": 15.06, "magnetic_order": "none", "formation_energy_with_spin_orbit_eV_per_atom": -0.4, "band_gap_with_spin_orbit_eV": 0.0, "states_at_fermi_level_with_spin_orbit_per_eV_per_atom": 0.25, "dimensions_of_bonding": 3, "is_polar": false, "nearest_neighbours_Å": {"Pd–Zn": 2.59, "Pd–Au": 2.84}, "neighbours": {"Pd": "4 Zn at 2.59 Å, 4 Au at 2.84 Å and 5 Pd (4 at 2.95 and 1 at 3.06 Å)", "Au": "8 Pd at 2.84 Å and 4 Au at 2.95 Å [cuboctahedron]", "Zn": "8 Pd at 2.59 Å and 4 Zn at 2.95 Å [distorted cuboctahedron]"}, "shortest_distances_of_other_pairs_Å": {"Au–Zn": 3.45}, "lowest_mixture_of_other_formulas": [{"formula": "Pd2Au2Zn", "space_group": "I4/mmm", "share_of_atoms": 0.625, "formation_energy_eV_per_atom": -0.325, "structure_is_by_analogy": true}, {"formula": "Pd2Zn", "space_group": "Pnma", "share_of_atoms": 0.375, "formation_energy_eV_per_atom": -0.48, "structure_is_from": "the Materials Project"}], "energy_above_that_mixture_meV_per_atom": -18}, "structure": {"cell": {"a": 2.954, "c": 6.902}, "sites": [["Pd", "2g", 0, 0, 0.2784], ["Au", "1c", 0.5, 0.5, 0], ["Zn", "1d", 0.5, 0.5, 0.5]], "relaxed_in": "r²SCAN", "before_relaxation": {"source": "a calculated one from the Alexandria database", "space_group": "P4/mmm", "cell": {"a": 2.975, "c": 7.024}, "sites": [["Pd", "2g", 0, 0, 0.2778], ["Au", "1c", 0.5, 0.5, 0], ["Zn", "1d", 0.5, 0.5, 0.5]]}}, "notes_on_the_results": {"notes": ["Another structure of this formula, one from the Materials Project in space group Fm-3m, lies 52 meV per atom above the crystal.", "The relaxed crystal is itself among the listed phases, one from Alexandria.", "No lower state came from starting with parallel spins."]}, "run_times": {"relaxation_and_ground_state": ["The learned potential PET-MAD, first guess at the structure, which DFT may not use (4 atoms): 12 s on 4 vCPUs (Intel Xeon).", "r²SCAN single point, 4 runs (4 atoms): from 4 s (576 k-points, light settings) to 5 s (576 k-points, spin-polarised, light settings) on 4 vCPUs, summing to 18 s.", "r²SCAN relaxation (4 atoms, 600 k-points, 7 steps): 6 s on 4 vCPUs (AMD EPYC).", "r²SCAN relaxation (4 atoms, 3,468 k-points, 7 steps): 8 s on 16 vCPUs (AMD EPYC).", "r²SCAN single point with band energies (4 atoms, 726 k-points, bands at 325 k-points): 13 s on 4 vCPUs (AMD EPYC).", "r²SCAN single point with density of states (4 atoms, 2,250 k-points): 11 s on 4 vCPUs (Intel Xeon 6975P-C).", "r²SCAN+SOC single point with density of states (4 atoms, 2,250 k-points): 29 s on 4 vCPUs (Intel Xeon 6975P-C).", "Together these used 8.1 vCPU-minutes."]}}